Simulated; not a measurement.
{"formula": "CsAlO2", "space_group": "Fd-3m", "property": "relaxed structure and formation energy", "method": {"name": "r²SCAN", "program": "dft", "known_error": "On oxides and halides in our tests, it missed measured formation enthalpies by 0.07 eV per atom and volumes by 1% on average. Its competing phases and elements may have used one too. Put on one zero, their energies agreed within 0.13 meV per atom in nine of ten, but about one magnetic run in fifty ended in another state."}, "notes": ["A learned potential took the relaxation's first steps, and DFT finished it. No distortion of lower symmetry was looked for, except any that an order of spins or orbitals brings, so the crystal may be unstable against one.", "The hull is built from a list of measured and predicted phases of these elements, in the same method. Most of those were relaxed by a learned potential and then loosely by DFT, which in a few left the potential's cell as it was.", "The formation energy is relative to bcc Cs, fcc Al and O₂ molecules.", "The gap in r²SCAN is typically 20 to 30% too narrow, by our tests."], "values": {"formation_energy_eV_per_atom": -2.773, "energy_above_hull_meV_per_atom": 0, "cohesive_energy_eV_per_atom": 5.26, "band_gap_eV": 5.36, "gap_is_direct": false, "least_direct_gap_eV": 5.37, "density_g_per_cm3": 4.75, "volume_Å3_per_atom": 16.77, "magnetic_order": "none", "dimensions_of_bonding": 3, "is_polar": false, "nearest_neighbours_Å": {"Al–O": 1.76, "Cs–O": 3.37}, "neighbours": {"Cs": "12 O at 3.37 Å", "Al": "4 O at 1.76 Å [AlO₄ tetrahedron]", "O": "2 Al at 1.76 Å (180° apart) and 6 Cs at 3.37 Å"}, "shortest_distances_of_other_pairs_Å": {"Cs–Cs": 3.52, "Cs–Al": 3.52, "Al–Al": 3.52}, "lowest_mixture_of_other_formulas": [{"formula": "Cs3AlO3", "space_group": "P2_1/c", "share_of_atoms": 0.547, "formation_energy_eV_per_atom": -2.091, "structure_is_from": "the Materials Project"}, {"formula": "CsAl11O17", "space_group": "P6_3/mmc", "share_of_atoms": 0.453, "formation_energy_eV_per_atom": -3.24, "structure_is_by_analogy": true}], "energy_above_that_mixture_meV_per_atom": -161}, "measured": ["Measured at an unlisted temperature: a = 8.098 Å (Comptes Rendus Hebdomadaires des Seances de l'Academie des Sciences 259, 3769, 1964; COD 1541488). The relaxed volume is 1.0% larger.", "Measured: volume 16.60 Å³/atom (diffraction)."], "structure": {"origin_choice": 2, "cell": {"a": 8.126}, "sites": [["Cs", "8a", 0.125, 0.125, 0.125], ["Al", "8b", 0.375, 0.375, 0.375], ["O", "16d", 0.5, 0.5, 0.5]], "relaxed_in": "r²SCAN", "before_relaxation": {"source": "a measured one from the Crystallography Open Database", "space_group": "Fd-3m", "origin_choice": 2, "cell": {"a": 8.098}, "sites": [["Cs", "8a", 0.125, 0.125, 0.125], ["Al", "8b", 0.375, 0.375, 0.375], ["O", "16d", 0.5, 0.5, 0.5]]}}, "notes_on_the_results": {"notes": ["Through its 4 O, Al shares corners with 4 Al (Al–O–Al 180°). That count leaves out Cs.", "No other structure of this formula was found to lie lower.", "The relaxed crystal is itself among the listed phases, one from the Materials Project, and the Materials Project or the COD lists a sample in its space group.", "No moments survive from a start with parallel spins.", "The band gap is indirect, from L to Γ. The least direct gap lies at Γ."]}, "run_times": {"relaxation_and_ground_state": ["r²SCAN single point, 2 runs (8 atoms): 4 s (4×4×4 k-mesh, spin-polarised) and 6 s (7×7×7 k-mesh) on 4 vCPUs (AMD EPYC).", "r²SCAN relaxation (8 atoms, 4×4×4 k-mesh, 4 steps): 5 s on 4 vCPUs (AMD EPYC).", "r²SCAN single point with band energies, 2 runs (8 atoms, 4×4×4 k-mesh): 4 s (bands at 13 k-points) and 5 s (bands at 33 k-points) on 4 vCPUs (AMD EPYC).", "Together these used 96 vCPU-seconds."]}}